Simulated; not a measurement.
{"material": "amorphous SiO₂/largely crystalline HfO₂ with an oxide layer of 75% Ti and 25% Ga", "family": "dipole layers between amorphous silica and largely crystalline hafnia", "design": {"dopant": "Ga", "codopant": "Ti", "share": 75}, "added_cations_1e14_per_cm2": {"Ga": 1.81, "Ti": 5.44}, "method": "Learned potentials made this structure. NEP89 quenched the two films, and PET-MAD relaxed them, and then, with every mass set to 25 u, melted the middle of the stack at 5000 K, held it at 3200 K for 4.5 ps, cooled it to 1400 K in 9 ps and then to 100 K, and relaxed it. r²SCAN at 500 eV (PAW, Γ point, dipole correction) then relaxed it for up to 12 steps, towards 0.12 eV/Å. Atoms tagged 0 stayed where the potentials put them, and those tagged 2 moved as one body. The undoped stacks' and crystalline oxides' values were calculated beforehand in the DFT code, with the same PAW files. A threshold shift is the vacuum step of a blank, which is the same stack with a layer of HfO₂, less this stack's.", "check_against_measurements": "This method missed its check: for six elements, differences between mean shifts were 0.32 V off, where 0.25 was allowed and predicting no change gives 0.44. That supports a large change's direction, and not its size. The other quantities are unchecked. No measured shift was compared for Ga. Measured with Ti alone, in other stacks: about +0.25 V for 1 nm of its oxide (Maeng et al., Applied Physics Letters 96, 082905, 2010).", "limits": "There is no silicon channel, gate metal or fixed charge, and the layer was put at the interface by hand. The potentials have no explicit long-range electrostatics. PET-MAD's energies favour large dipoles more than r²SCAN's do, so it probably exaggerates differences between layers. The slab's free faces can set its gap. The melt's height is fixed by an assumed volume for each oxide, which the added thickness mostly repeats.", "note": "This is one small glass. Its step scatters from glass to glass by 0.6 to 1.2 V, depending on the layer, so only the mean of many is a prediction. A state's shares are as the DFT code divides it among the atoms, and another division would give other shares.", "zero_of_the_shifts": "The blank only adds HfO₂ to HfO₂, which should shift nothing, yet its vacuum step lies 0.26 ± 0.05 V from that of the stack with no layer, for an unknown cause. So the zero of these shifts is unsure by about that much, and those from the blank were mostly more negative than the measured ones.", "threshold_shift_of_all_cells_V": {"mean": 0.003, "standard_error": 0.065, "cells": 126, "mean_from_the_stack_with_no_layer": 0.259}, "r2SCAN": {"vacuum_step_hafnia_less_silica_eV": -1.613, "slab_gap_eV": 2.378, "highest_filled_state_shares": {"O": 0.93, "Si": 0.07, "Hf": 0.0, "Ti": 0.0, "Ga": 0.0}, "lowest_empty_state_shares": {"O": 0.18, "Si": 0.0, "Hf": 0.03, "Ti": 0.79, "Ga": 0.0}, "threshold_shift_V": -0.077, "largest_force_left_eV_per_angstrom": 0.044, "dopants": {"Ga": {"effective_coordination_number": 3.9, "oxygen_bond_angstrom": 1.866, "share_of_its_oxygens_on_Si": 0.38, "share_of_its_oxygens_on_Hf": 1.0}, "Ti": {"effective_coordination_number": 4.74, "oxygen_bond_angstrom": 1.902, "share_of_its_oxygens_on_Si": 0.15, "share_of_its_oxygens_on_Hf": 0.81}}, "Si_O_Si_bridges": 43, "oxygens_on_one_Si": 10, "O_O_bonds": 0}, "structure_from_the_learned_potentials": {"cell_angstrom": [10.5, 10.5, 29.0], "elements": "O O O O O O O O O Si O O Si Si O Si Si Si O O O O O O O Si O O O O O Si O O O O O O O O O O Si Si Si O Si O O O Si O O O Si Si O O Si Si Si O Si O Si Si O O Si O Si Si O Hf O O O O O O O Hf Hf O O O Hf Hf O Hf O O O Hf Hf O Hf O O O Hf O O O O O O Hf O O O O Hf O O Hf O Hf Hf O O O O Hf O Hf O O O O O Hf O Hf Hf O Hf Hf O Hf O Hf O O Ti Ga Ti O Ti O Ti Ga O O O O O O O O O O O O O Ti Ti", "tags": "10010001001010111010110111011000110111100011001000000010111011111011000022212112122111212112221111111212121121222111112212211211122222122122212211111111111111111111111", "positions_angstrom": [[2.465, 2.502, 10.366], [7.977, 2.748, 6.954], [0.426, 9.484, 7.536], [2.001, 7.627, 11.369], [2.584, 2.646, 5.826], [4.185, 0.449, 6.287], [9.515, 9.741, 5.349], [1.544, 5.644, 9.911], [2.039, 4.202, 7.852], [7.746, 1.691, 8.149], [3.659, 8.351, 15.169], [6.371, 1.012, 7.692], [2.766, 1.081, 9.556], [0.568, 9.525, 5.91], [6.355, 6.741, 15.019], [5.136, 4.39, 8.517], [1.387, 6.11, 11.455], [9.56, 9.828, 8.324], [6.685, 10.0, 10.29], [1.297, 8.131, 5.412], [8.31, 6.048, 10.32], [4.366, 0.769, 9.725], [8.597, 4.931, 5.712], [8.24, 9.073, 12.269], [7.735, 2.459, 9.536], [2.421, 3.109, 11.893], [0.085, 3.268, 6.324], [7.893, 6.058, 12.997], [4.681, 3.112, 7.845], [8.351, 9.051, 7.568], [9.152, 0.88, 8.154], [5.559, 10.349, 6.945], [1.413, 2.155, 12.696], [10.327, 6.022, 11.893], [2.138, 6.81, 7.588], [2.106, 10.265, 10.375], [9.336, 9.594, 9.937], [8.767, 3.813, 11.686], [0.707, 6.04, 16.284], [9.245, 4.48, 8.296], [2.243, 1.184, 7.978], [7.773, 6.522, 7.663], [8.835, 5.458, 11.741], [2.81, 9.042, 11.243], [9.147, 3.828, 6.788], [1.614, 5.299, 5.529], [5.473, 3.158, 12.82], [8.038, 7.598, 5.326], [1.598, 0.23, 5.576], [6.657, 4.666, 8.923], [1.607, 3.85, 6.334], [4.051, 5.562, 8.846], [10.165, 6.702, 6.692], [6.602, 9.758, 5.806], [7.821, 2.585, 11.116], [1.216, 6.734, 6.253], [2.112, 1.249, 15.367], [1.354, 6.922, 13.921], [5.174, 9.841, 9.714], [2.69, 1.112, 6.409], [6.988, 5.425, 14.267], [4.27, 8.78, 10.557], [8.16, 10.058, 11.011], [3.907, 3.049, 12.547], [4.245, 9.221, 13.888], [8.066, 5.465, 8.844], [6.314, 3.103, 11.454], [8.32, 1.112, 11.59], [8.619, 6.443, 6.29], [5.19, 9.317, 8.177], [2.451, 5.576, 8.6], [8.099, 9.102, 5.956], [5.533, 3.927, 21.856], [4.064, 7.427, 23.243], [2.768, 2.18, 23.618], [9.626, 4.115, 17.865], [5.21, 9.177, 23.669], [4.414, 0.071, 14.833], [3.679, 5.461, 15.63], [8.063, 3.928, 21.666], [7.255, 10.074, 15.18], [6.65, 5.677, 22.147], [1.399, 2.18, 22.144], [5.15, 2.181, 16.345], [6.988, 5.663, 19.988], [9.706, 7.426, 18.036], [1.401, 9.179, 22.141], [0.457, 5.782, 18.349], [10.462, 2.177, 23.67], [2.97, 0.369, 19.559], [9.397, 2.077, 19.437], [2.769, 9.182, 23.616], [2.767, 5.683, 23.617], [4.064, 0.427, 23.246], [8.204, 4.071, 19.585], [4.087, 5.259, 19.331], [3.312, 7.177, 19.504], [6.643, 0.326, 18.165], [9.482, 5.673, 19.791], [5.824, 4.505, 13.651], [2.815, 10.182, 16.272], [2.814, 7.429, 21.659], [1.601, 0.499, 17.959], [5.208, 5.676, 23.669], [9.179, 8.179, 15.006], [8.018, 5.68, 23.623], [6.898, 2.215, 20.014], [1.894, 5.303, 14.845], [0.283, 3.93, 21.857], [1.122, 9.049, 16.313], [0.284, 7.429, 21.856], [10.462, 9.179, 23.669], [9.314, 7.428, 23.249], [1.748, 7.441, 18.356], [10.028, 2.123, 16.381], [5.71, 2.117, 18.259], [1.718, 5.599, 20.055], [7.533, 8.446, 13.979], [4.062, 3.926, 23.247], [8.064, 0.429, 21.664], [6.847, 9.198, 20.077], [8.02, 2.18, 23.624], [8.065, 7.428, 21.665], [0.482, 2.294, 18.243], [4.464, 7.644, 17.733], [6.651, 2.179, 22.149], [3.095, 9.522, 12.784], [4.222, 9.029, 19.834], [5.613, 8.71, 13.305], [2.813, 0.429, 21.66], [5.536, 0.429, 21.857], [9.316, 0.427, 23.247], [0.285, 0.429, 21.853], [1.399, 5.68, 22.143], [0.358, 9.079, 18.359], [5.21, 2.178, 23.673], [6.652, 9.178, 22.146], [8.234, 0.346, 19.522], [5.538, 7.428, 21.856], [9.314, 3.928, 23.25], [8.019, 9.181, 23.622], [8.205, 7.411, 19.507], [2.811, 3.929, 21.662], [10.461, 5.679, 23.671], [8.518, 3.438, 16.479], [0.367, 7.67, 15.294], [5.985, 1.115, 15.197], [7.695, 1.866, 15.868], [5.661, 9.09, 18.519], [9.385, 9.2, 19.83], [2.916, 3.973, 19.652], [4.622, 6.93, 16.021], [4.044, 2.346, 19.319], [4.139, 10.483, 17.802], [8.026, 4.62, 15.208], [1.641, 2.097, 20.018], [1.702, 3.933, 18.154], [6.039, 1.88, 13.61], [7.154, 3.574, 17.816], [6.951, 7.934, 18.005], [9.947, 0.559, 14.393], [0.757, 3.702, 14.699], [9.366, 10.421, 17.619], [1.588, 9.406, 19.996], [2.097, 4.768, 12.213], [0.769, 1.93, 14.417], [8.935, 0.415, 15.842]]}, "structure_after_r2SCAN": {"cell_angstrom": [10.5, 10.5, 29.0], "elements": "O O O O O O O O O Si O O Si Si O Si Si Si O O O O O O O Si O O O O O Si O O O O O O O O O O Si Si Si O Si O O O Si O O O Si Si O O Si Si Si O Si O Si Si O O Si O Si Si O Hf O O O O O O O Hf Hf O O O Hf Hf O Hf O O O Hf Hf O Hf O O O Hf O O O O O O Hf O O O O Hf O O Hf O Hf Hf O O O O Hf O Hf O O O O O Hf O Hf Hf O Hf Hf O Hf O Hf O O Ti Ga Ti O Ti O Ti Ga O O O O O O O O O O O O O Ti Ti", "tags": "10010001001010111010110111011000110111100011001000000010111011111011000022212112122111212112221111111212121121222111112212211211122222122122212211111111111111111111111", "positions_angstrom": [[2.529, 2.483, 10.304], [7.977, 2.748, 6.954], [0.426, 9.484, 7.536], [1.862, 7.707, 11.261], [2.584, 2.646, 5.826], [4.185, 0.449, 6.287], [9.515, 9.741, 5.349], [1.723, 5.624, 10.036], [2.039, 4.202, 7.852], [7.746, 1.691, 8.149], [3.796, 7.933, 14.938], [6.371, 1.012, 7.692], [2.81, 1.058, 9.527], [0.568, 9.525, 5.91], [6.514, 6.364, 14.994], [5.129, 4.386, 8.542], [1.442, 6.129, 11.627], [9.56, 9.828, 8.324], [6.685, 9.911, 10.305], [1.297, 8.131, 5.412], [8.292, 5.993, 10.34], [4.4, 0.73, 9.738], [8.597, 4.931, 5.712], [8.3, 8.909, 12.183], [7.777, 2.455, 9.523], [2.471, 2.959, 11.848], [0.085, 3.268, 6.324], [7.973, 5.866, 12.992], [4.682, 3.07, 7.943], [8.351, 9.051, 7.568], [9.152, 0.88, 8.154], [5.559, 10.349, 6.945], [1.494, 1.951, 12.615], [10.342, 5.851, 11.82], [2.138, 6.81, 7.588], [2.129, 10.281, 10.368], [9.359, 9.55, 9.916], [8.759, 3.681, 11.682], [0.902, 5.773, 15.868], [9.245, 4.48, 8.296], [2.243, 1.184, 7.978], [7.773, 6.522, 7.663], [8.874, 5.304, 11.68], [2.798, 9.009, 11.175], [9.147, 3.828, 6.788], [1.614, 5.299, 5.529], [5.508, 2.888, 12.774], [8.038, 7.598, 5.326], [1.598, 0.23, 5.576], [6.657, 4.666, 8.923], [1.607, 3.85, 6.334], [4.051, 5.562, 8.846], [10.165, 6.702, 6.692], [6.602, 9.758, 5.806], [7.818, 2.468, 11.095], [1.216, 6.734, 6.253], [2.403, 0.942, 15.208], [1.538, 6.561, 13.463], [5.18, 9.792, 9.713], [2.69, 1.112, 6.409], [7.148, 5.065, 14.238], [4.248, 8.71, 10.485], [8.177, 9.96, 10.982], [3.929, 2.883, 12.578], [4.424, 8.843, 13.704], [8.066, 5.465, 8.844], [6.292, 2.954, 11.381], [8.327, 1.002, 11.567], [8.619, 6.443, 6.29], [5.19, 9.317, 8.177], [2.451, 5.576, 8.6], [8.099, 9.102, 5.956], [5.904, 3.428, 21.579], [4.434, 6.928, 22.967], [3.139, 1.681, 23.342], [10.004, 3.611, 17.544], [5.581, 8.678, 23.392], [4.706, -0.371, 14.7], [3.752, 5.062, 15.361], [8.434, 3.429, 21.389], [7.404, 9.611, 14.997], [7.021, 5.178, 21.87], [1.77, 1.681, 21.867], [5.486, 1.794, 16.148], [7.359, 5.151, 19.7], [10.004, 6.948, 17.763], [1.771, 8.68, 21.864], [0.778, 5.315, 18.005], [10.832, 1.678, 23.393], [3.292, -0.096, 19.299], [9.751, 1.583, 19.164], [3.14, 8.683, 23.339], [3.138, 5.184, 23.341], [4.434, -0.072, 22.969], [8.587, 3.567, 19.3], [4.415, 4.853, 19.071], [3.583, 6.764, 19.235], [6.935, -0.147, 17.918], [9.857, 5.171, 19.477], [5.964, 4.164, 13.658], [3.072, 9.81, 16.037], [3.184, 6.93, 21.382], [1.878, 0.01, 17.738], [5.579, 5.177, 23.392], [9.426, 8.095, 14.799], [8.388, 5.181, 23.346], [7.257, 1.731, 19.75], [2.028, 4.856, 14.495], [0.654, 3.43, 21.58], [1.361, 8.69, 16.008], [0.655, 6.93, 21.579], [10.832, 8.68, 23.392], [9.685, 6.929, 22.972], [2.055, 6.956, 18.0], [10.321, 1.494, 16.192], [6.051, 1.646, 18.05], [2.04, 5.144, 19.76], [7.655, 8.032, 13.778], [4.433, 3.427, 22.97], [8.434, -0.07, 21.388], [7.225, 8.702, 19.798], [8.39, 1.681, 23.347], [8.436, 6.928, 21.388], [0.834, 1.845, 17.982], [4.719, 7.207, 17.492], [7.022, 1.68, 21.872], [3.226, 9.346, 12.734], [4.607, 8.569, 19.6], [5.744, 8.241, 13.09], [3.184, -0.07, 21.383], [5.906, -0.07, 21.58], [9.687, -0.072, 22.971], [0.655, -0.07, 21.576], [1.769, 5.181, 21.866], [0.666, 8.588, 18.09], [5.581, 1.678, 23.397], [7.022, 8.679, 21.869], [8.579, -0.161, 19.239], [5.908, 6.928, 21.579], [9.684, 3.429, 22.974], [8.39, 8.682, 23.345], [8.53, 6.913, 19.227], [3.182, 3.43, 21.386], [10.831, 5.18, 23.394], [8.875, 2.909, 16.167], [0.594, 7.386, 14.928], [6.264, 0.734, 14.974], [8.051, 1.37, 15.478], [5.977, 8.611, 18.258], [9.761, 8.715, 19.59], [3.269, 3.548, 19.372], [4.739, 6.5, 15.796], [4.379, 1.892, 19.083], [4.412, 10.035, 17.561], [8.256, 4.223, 15.04], [1.978, 1.617, 19.743], [2.067, 3.482, 17.862], [6.078, 1.523, 13.4], [7.558, 3.018, 17.534], [7.249, 7.432, 17.752], [10.251, 0.121, 14.12], [0.797, 3.326, 14.741], [9.592, 9.857, 17.363], [1.996, 8.836, 19.705], [2.112, 4.563, 12.244], [0.961, 1.54, 14.338], [9.224, -0.239, 15.536]]}, "run_times": ["melt and quench of 2 cells with the learned potential PET-MAD, 64 runs (167 atoms): 2,525 to 5,817 s each on 4 vCPUs (AMD EPYC, Intel Xeon).", "r²SCAN relaxation, 128 runs (167 atoms): 104 to 1,191 s each on 16 vCPUs (AMD EPYC, Intel Xeon).", "HSE06 single point, 4 runs (167 atoms): 773 to 1,158 s each on 16 vCPUs (Intel Xeon)."]}